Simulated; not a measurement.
{"formula": "La3Pd4Si4", "space_group": "Immm", "property": "optical response and colour of a metal", "method": {"name": "r²SCAN", "program": "dft", "known_error": "In our tests on 21 metals, its reflectance near 633 nm missed the measured one by 4 percentage points in the median, but by 19 to 28 in copper, TiN and AuAl₂, and in an earlier test by 38 in VN."}, "notes": ["The spectrum is that of independent particles, without local fields or spin–orbit coupling. The free electrons' damping isn't calculated, but taken as 0.1 eV. The transitions between bands are smeared by 0.1 eV, and their lifetimes, which would smooth peaks and dips, are left out.", "A reflectance is a flat surface's at normal incidence, and the colour is that of its mirror reflection in daylight. They and ε are means over polarisations. The film is free-standing and has that mean ε, and the sunlight is AM1.5G. The sphere is far smaller than the wavelength, and a value for a range is a mean over photon energy.", "r²SCAN misplaces the f levels of La, so the transitions from or to them are unreliable.", "The lowest plasmon is taken as the first energy at which ε₁ rises through zero with an ε₂ under 2, or under 5 if that zero is sharp. The strongest peak of energy loss can lie far higher. Over 8 eV ε₁ often grazes zero, so the plasmon can be many eV wide, and another zero could have counted. Its energy hasn't been tested against measurement."], "values": {"unscreened_plasma_energy_of_free_electrons_eV": 3.5, "least_unscreened_plasma_energy_over_polarisations_eV": 2.75, "polarisation_of_plasmon_and_onset": "along a", "lowest_plasmon_eV": 13.75, "interband_onset_eV": null, "reflectance_percent": {"450 nm": 39, "550 nm": 37, "633 nm": 45, "650 nm": 48}, "permittivity_at_633_nm": {"ε1": -0.84, "ε2": 8.3}, "interband_ε2": {"0.5 eV": 65, "0.75 eV": 49, "1 eV": 27, "1.25 eV": 21, "1.5 eV": 14, "2 eV": 8.1, "3 eV": 9.4, "5 eV": 7.3}, "plasmonic_quality_−ε1/ε2_at_633_nm": 0.1, "colour_CIELAB": {"L*": 68, "a*": 7, "b*": 0, "C*": 7}, "sunlight_absorbed_by_an_opaque_piece_percent": 46, "daylight_through_a_10_nm_film_percent": 45, "width_of_hyperbolic_range_eV": 0.0, "absorption_of_a_small_sphere_in_water_um2_per_um3": {"400 to 700 nm": 21, "700 to 1350 nm": 8.0}, "mean_interband_ε2_from_800_to_2500_nm": 33}, "structure": {"cell": {"a": 4.271, "b": 4.294, "c": 24.61}, "sites": [["La", "2a", 0, 0, 0], ["La", "4j", 0.5, 0, 0.3528], ["Pd", "4i", 0, 0, 0.2485], ["Pd", "4j", 0.5, 0, 0.0987], ["Si", "4i", 0, 0, 0.4511], ["Si", "4j", 0.5, 0, 0.1988]], "relaxed_in": "r²SCAN", "starting_structure": "a calculated one from the Materials Project"}, "ground_state": {"method": "r²SCAN", "program": "dft", "energy_above_hull_meV_per_atom": 0, "magnetic_order": "none"}, "notes_on_the_results": {"notes": ["The free electrons' plasma energy is 3.50 eV (4.0 along a, 3.7 along b and 2.7 along c). The plasmon is given for light polarised along a, where the crystal conducts best. That polarisation's ε₁ first rises through zero at 1.65 eV, but with an ε₂ of 9.1 that is too damped to count as a plasmon. The lowest zero that is sharp, or has little loss, is the plasmon at 13.75 eV.", "Up to 8 eV, the mean ε₂ of the transitions between bands has a local peak of 10 at 2.6 eV. For light polarised along a, the ε₂ of the transitions between bands is already over 1 at 0.3 eV, the lowest energy that is looked at, so no onset is given. A clear window, in which it stays under 1 just above the plasmon, is looked for only where the plasmon lies under 5 eV.", "At 633 nm, by axis, ε is 3.8 + 8.9i along a, −1.2 + 9.5i along b and −5.2 + 6.5i along c. Depending on the polarisation, it reflects 35% along a, 44% along b and 58% along c, a contrast of 23 points.", "Between 0.5 and 5 eV, a small sphere of it in water absorbs with its most prominent peak at 2.04 eV, where its cross-section for each volume is 23 μm² per μm³ and ε is −3.4 + 6.4i for the polarisation that absorbs most. By 5 eV that cross-section has risen further, to 55. The sphere's plasmon needs ε₁ near −3.5 and a small ε₂.", "From 1.65 eV to 2.26 eV, ε₁ is negative for one polarisation and positive for another, and that is the widest of several such stretches. But to count as hyperbolic it has to be larger in size than ε₂ in both, and no such range is 0.05 eV wide. Within that stretch it comes nearest at 2.05 eV, where ε is 4.6 + 9.2i along a, 0.14 + 9.3i along b and −3.3 + 6.4i along c."]}, "run_times": {"this_property": ["r²SCAN single point with independent-particle optics (11 atoms, 256 k-points, 121 empty bands): 50 min on 4 vCPUs (AMD EPYC)."]}}